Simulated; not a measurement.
{"formula": "Cs2KMn(CN)6", "space_group": "P2_1/c", "property": "lattice thermal conductivity", "of": {"temperature_K": 600}, "method": {"name": "the phonons' Boltzmann equation by relaxation times, with three-phonon and isotope scattering but none by spins, and wave-like tunnelling between branches, on forces from r²SCAN", "program": "The DFT code and phono3py 4.13, with our own scripts for the force constants", "known_error": "In our tests near 300 K, some in PBEsol, crystals that were too anharmonic for this method or had imaginary modes came out at 0.3 to 4 times the measured value."}, "notes": ["The forces are those of the ferromagnetic state that was calculated, at 0 K. Heat that the spins carry is left out, and so is their scattering of phonons. That scattering would lower the lattice's part, above all where the spins are disordered. In our test at 300 K, MnF₂, MnO and MnTe, and NiO and Fe₂O₃ with a U, came out at 0.7 to 1.4 times their measured conductivities, but Cr₂O₃ at 3.4 times.", "Wavevectors q are in the reciprocal axes of the conventional cell.", "The remaining notes are on the crystal's structure and ground state.", "r²SCAN can choose the wrong magnetic order, or give one to a crystal that really has none."], "caution": "Some of these results are doubtful; see the notes after them.", "structure": {"cell": {"a": 7.67, "b": 8.234, "c": 13.417, "beta": 123.38}, "sites": [["Cs", "4e", 0.2164, 0.0755, 0.7438], ["K", "2a", 0, 0, 0], ["Mn", "2d", 0.5, 0, 0.5], ["C", "4e", 0.2581, 0.1283, 0.4673], ["C", "4e", 0.3299, 0.7002, 0.9554], ["C", "4e", 0.4082, 0.0228, 0.3317], ["N", "4e", 0.1121, 0.2033, 0.4454], ["N", "4e", 0.2263, 0.6838, 0.4273], ["N", "4e", 0.3546, 0.0395, 0.2325]], "relaxed_in": "r²SCAN", "starting_structure": "a measured one from the Crystallography Open Database"}, "values": {"conductivity_W_per_m_K": null}, "ground_state": {"method": "r²SCAN", "program": "dft", "energy_above_hull_meV_per_atom": 135, "magnetic_order": "ferromagnetic", "kind_of_order_is_decided_in_this_method": false}, "notes_on_the_results": {"notes": ["The conductivity isn't settled, since the fitted force constants give imaginary phonons, among them one of 8i cm⁻¹ at q = (1/6, 0, −1/12) (in the Brillouin zone of P2_1/c), moving the atoms mostly along c, with 46% of its kinetic energy on Cs, 19% on N, 16% on C and 12% on Mn, which may be the fit's error or a real instability.", "With the imaginary modes simply left out, phono3py gives 0.49 W/(m K) at 600 K, as a mean over directions, with principal values from 0.48 to 0.50. That is by relaxation times and tunnelling, and without four-phonon scattering. It may be far off, and counts as no value. In our test in DFT, five real crystals with modes of up to 110i cm⁻¹ came out at 0.3 to 1.9 times their measured conductivities.", "A separate calculation of its harmonic spectrum, by frozen waves, found no imaginary mode at its own wavevectors.", "The remaining notes are on the crystal's structure and ground state.", "The magnetic order is undecided, since the lowest states are too close to rank with confidence. The spins lie 7.7 Å or more apart and hardly couple, so they would be paramagnetic at all but the lowest temperatures.", "Without a U, the gap in r²SCAN of a compound with moments on an open d shell can be several times too narrow."]}, "run_times": {"this_property": ["Drawing of randomly displaced supercells: 3 s on 4 vCPUs (Intel Xeon).", "r²SCAN single point, 74 runs (spin-polarised): from 58 s (160 atoms, 2 k-points) to 14 min (160 atoms, 2×2×2 k-mesh) on 16 vCPUs, summing to 4.4 h.", "PBEsol+U single point, 2 runs (32 atoms, 18 k-points, spin-polarised): 39 to 91 s each on 4 vCPUs (Intel Xeon).", "PBEsol+U single point (32 atoms, 60 k-points, spin-polarised): 59 s on 16 vCPUs (Intel Xeon).", "PBEsol+U search for the lowest filling of the orbitals (32 atoms, 4 k-points, spin-polarised, light settings): 5.0 min on 4 vCPUs (Intel Xeon).", "PBEsol+U relaxation (32 atoms, 18 k-points, spin-polarised, 6 steps): 32 s on 16 vCPUs (Intel Xeon).", "PBEsol+U single point with band energies, 2 runs (32 atoms, 60 k-points, spin-polarised): 43 s (bands at 56 k-points) and 2.2 min (bands at 79 k-points) on 16 vCPUs (Intel Xeon).", "PBEsol+U DFPT permittivity and Born charges with their ground state (32 atoms, 24 k-points, further k-points of its own for the field's response, spin-polarised): 7.4 min on 16 vCPUs (Intel Xeon).", "phono3py, harmonic phonons, after a fit of force constants to given forces (32 atoms, 147 q-points): 5.3 min on 16 vCPUs (AMD EPYC).", "phono3py, phonon Boltzmann transport by relaxation times with three-phonon scattering, after a fit of force constants to given forces (32 atoms, 147 q-points): 8.4 min on 16 vCPUs (AMD EPYC).", "Together these used 78 vCPU-hours."]}}